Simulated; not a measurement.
{"formula": "TiNiAuZn", "space_group": "F-43m", "property": "orbital make-up of the electronic states", "method": {"name": "r²SCAN, with Löwdin's projections of the states", "program": "our DFT code", "known_error": "In our tests on 61 crystals, our DFT code and VASP agreed within 0.05 eV on a centre and 1 point on a share nine times in ten, but another choice of orbitals often changes a share by 10 to 60% of itself, and typically moves a centre by 0.1 eV, or by 0.3 for an early metal's d and 0.7 for a metal's p."}, "notes": ["Our DFT code projects the states on free atoms' orbitals, made orthogonal by Löwdin's method, and our own script averages over energy, so counts and shares are approximate.", "A shell's centre is the mean energy of the middle 80% of its filled states, over all its element's atoms, and its marks are the means around their 10% and 90% points. Its count includes its share of the bonds, so a formally empty shell has one too.", "In our tests against measurement (in arXiv:1505.05245 and arXiv:2007.11150), r²SCAN put the d states of Zn and Cd 1.6 to 3.2 eV too high.", "Energies are from the Fermi level, and states are counted down to −12 eV, or −17 for Ti 3d and Zn 3d. A shell may have gaps between its marks, so its centre is a mean and needn't be a level. Weight in a distant band can pull a mark far out, and the centre too.", "Densities of states are of both spins, and are converged to about 5%, except beside narrow peaks and in dips. Those at the Fermi level are averaged over about 0.1 eV, so beside a steep edge they take in its tail.", "The rest of the states lies in shells that aren't named, such as most elements' outer s, or in no orbital, as between the atoms. Most metals' empty p shells aren't projected on, so their neighbours' counts and shares take in part of that weight.", "These states are calculated without spin–orbit coupling, which would split Au 5d."], "structure": {"cell": {"a": 6.121}, "sites": [["Ti", "4a", 0, 0, 0], ["Ni", "4c", 0.25, 0.25, 0.25], ["Au", "4d", 0.75, 0.75, 0.75], ["Zn", "4b", 0.5, 0.5, 0.5]], "relaxed_in": "r²SCAN", "starting_structure": "a calculated one from the Alexandria database"}, "values": {"filled_shells": {"Ti 3d": {"electrons_per_atom": 3.0, "centre_eV": -2.29, "lower_mark_eV": -6.1, "upper_mark_eV": -0.3}, "Ni 3d": {"electrons_per_atom": 8.9, "centre_eV": -1.8, "lower_mark_eV": -2.8, "upper_mark_eV": -0.8}, "Au 5d": {"electrons_per_atom": 9.6, "centre_eV": -5.75, "lower_mark_eV": -7.2, "upper_mark_eV": -4.3}, "Zn 3d": {"electrons_per_atom": 10.0, "centre_eV": -7.58, "lower_mark_eV": -7.8, "upper_mark_eV": -6.4}}, "states_at_the_fermi_level_per_eV_per_atom": 0.75, "mean_states_per_eV_per_atom_in_ranges_from_the_fermi_level": {"−1.5 to 0 eV": 0.66, "−0.3 to 0 eV": 0.68, "0 to 0.3 eV": 0.78, "0 to 1.5 eV": 0.94}, "shares_at_the_fermi_level_percent": {"Ti 3d": 50, "Ni 3d": 26, "Au 5d": 5, "the rest": 18}, "states_at_the_fermi_level_per_eV_per_atom_of_its_element": {"Ti 3d": 1.52, "Ni 3d": 0.8, "Au 5d": 0.16, "Zn 3d": 0.009}}, "ground_state": {"method": "r²SCAN", "program": "our DFT code", "energy_above_hull_meV_per_atom": 84, "magnetic_order": "none"}, "notes_on_the_results": {"notes": ["Within 1.5 eV of the Fermi level the density of states, per eV and atom and averaged over about 0.1 eV, is highest (2.17) at +1.25 eV. Within 1.5 eV of the Fermi level it is lowest (0.18) at −1.10 eV."]}, "run_times": {"this_property": ["Our DFT code, r²SCAN single point with density of states (4 atoms, 10×10×10 k-mesh, 19×19×19 k-mesh for the density of states): 23 s on 4 vCPUs (Intel Xeon)."]}}